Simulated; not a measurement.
{"formula": "BaTiO3", "space_group": "R3m", "property": "a dopant's or impurity's charge states, levels and formation energy", "of": {"defect": "Er on Ba's site"}, "series": ["Guests on Ba's site in BaTiO3 (R3m)", "Er on Ba's site in different crystals"], "results": {"r²SCAN": {"method": {"name": "r²SCAN supercell at one k-point, searched from several starting structures in PBEsol, corrected for its size, and set against HSE06's band edges, with the energies of the states that are stable or nearly so from a larger supercell of 130 atoms, with the 4f electrons of Er held in the core, as many as Er³⁺ has", "program": "VASP 6.6.1 for the supercells and the alignment of the band edges, and our DFT code for the host's permittivities, gap in HSE06 and competing phases, with our own scripts for the search, the relaxations and the size correction", "known_error": "As it's run here, 16 levels of single donors were 0.12 eV from measured ones on average, or 39% of their mean depth. It gave no value for 4 more, which may be the harder ones. The tests of the method as it's run here weren't blind: the calculation, and our rules for which values count, were refined after results on those cases had been seen, though nothing was fitted to them. With earlier builds and no larger supercell, a blind test missed our pass mark on 20 donors, whose depths were 0.15 eV from measured ones on average (75% of the mean depth). Any level at which the 4f shell of Er gains or loses an electron is missing, and so is any charge that needs one. Formation energies were checked only for 8 interstitial 3d metals in Si, and were 0.43 eV (16%) from measured ones on average, and mostly too low.", "formation_energies": "They are VASP's, all raised by 0.34 eV, which is our DFT code's difference from it on single points at a charge of +1, each with its own elements. That is because VASP's PAW files here are lighter. The codes' difference can change with the guest's valence and bonds, so at another charge most of that shift may not apply."}, "values": {"host_band_gap_in_HSE06_eV": 3.96, "stable_charges": [1, 0], "further_charges_may_be_stable": true, "transition_levels": [{"charges": "+1/0", "above_valence_band_eV": null, "below_conduction_band_eV": null}], "formation_energy_with_fermi_level_at_valence_band_top_eV": {"+1": -3.33, "0": null}, "formation_energy_with_fermi_level_in_mid_gap_eV": -1.35, "growth_for_these_energies": {"chemical_potentials_from_elements_at_0_K_eV": {"Er": 0.0, "Ba": 0.0}}, "unpaired_electrons_outside_4f_shells": {"+1": 0, "0": 1}}, "bader_charges": {"method": "Bader's partition of r²SCAN's density in our DFT code, on VASP's structures and spins, in units of e. They are usually much smaller than formal charges.", "by_the_cell's_charge": {"+1": {"guest": 2.23, "atom_that_it_replaces": 1.58, "nearest_neighbours": [{"element": "O", "count": 5, "mean_charge": -1.32, "in_the_perfect_crystal": -1.29}]}}}, "second_code": {"method": "Our DFT code repeated the stable states in r²SCAN as single points on VASP's structures and spins, with its own PAW files and its own energies of the elements. It then searched each for a lower electronic state, with the spin free and the atoms held. The structures, the band edges, any change in a larger supercell and any hydrogen-like estimate are taken from the first calculation, so those aren't checked. For a localised carrier only the closed shell at its structure was repeated, since its energy is taken from that.", "formation_energy_from_the_elements_in_mid_gap": {"VASP_eV": -1.69, "dft_eV": -1.35, "difference_as_percent": 20.2}, "search_by_charge": {"+1": "It found no state more than 0.05 eV lower."}}}, "HSE06": {"method": {"name": "HSE06 supercell at one k-point, with the atoms relaxed from where r²SCAN left them after a search in PBEsol, and corrected for its size, with r²SCAN's changes of energy in a larger supercell of 130 atoms, with the 4f electrons of Er held in the core, as many as Er³⁺ has", "program": "Our DFT code, after the semilocal runs in VASP 6.6.1, with our own scripts for the search, the relaxations and the size correction", "known_error": "As it's run here, 19 levels of single donors were 0.10 eV from measured ones on average, or 32% of their mean depth. It gave no value for 1 more, which may be the harder ones. The tests of the method as it's run here weren't blind: the calculation, and our rules for which values count, were refined after results on those cases had been seen, though nothing was fitted to them. With an earlier build of VASP, no larger supercell and the atoms held, a blind test missed our pass mark on 20 donors, whose depths were 0.13 eV from measured ones on average (59% of the mean depth). Any level at which the 4f shell of Er gains or loses an electron is missing, and so is any charge that needs one."}, "values": {"host_band_gap_eV": 4.16, "stable_charges": [1, 0], "further_charges_may_be_stable": true, "transition_levels": [{"charges": "+1/0", "above_valence_band_eV": 3.58, "below_conduction_band_eV": 0.58}]}}, "DD-RSH-CAM": {"method": {"name": "DD-RSH-CAM supercell at one k-point, with the atoms relaxed from where r²SCAN left them after a search in PBEsol, and corrected for its size, with r²SCAN's changes of energy in a larger supercell of 130 atoms, with the 4f electrons of Er held in the core, as many as Er³⁺ has", "program": "Our DFT code, after the semilocal runs in VASP 6.6.1, with our own scripts for the search, the relaxations and the size correction", "known_error": "As it's run here, 20 levels of single donors were 0.15 eV from measured ones on average, or 50% of their mean depth, and mostly too deep. The tests of the method as it's run here weren't blind: the calculation, and our rules for which values count, were refined after results on those cases had been seen, though nothing was fitted to them. With an earlier build of VASP, no larger supercell and the atoms held, a blind test missed our pass mark on 17 donors, whose depths were 0.19 eV from measured ones on average (79% of the mean depth). Any level at which the 4f shell of Er gains or loses an electron is missing, and so is any charge that needs one."}, "values": {"host_band_gap_eV": 5.19, "stable_charges": [1, 0], "further_charges_may_be_stable": true, "transition_levels": [{"charges": "+1/0", "above_valence_band_eV": 3.9, "below_conduction_band_eV": 1.29}]}}}, "formation_energy_from_the_elements_in_mid_gap": {"about": "The guest comes from its element at 0 K, and any atom that it replaces returns to its own, so no compound limits their chemical potentials. The Fermi level is in the middle of HSE06's gap, and each method has its own lowest charge there. The elements have r²SCAN's structures and magnetic orders in each method, but for weak moments and moves worth under 0.05 eV, and any change that r²SCAN found in a larger supercell is added in each. Unless it's noted otherwise, the r²SCAN and rev-vdW-DF2 values are VASP's, shifted by our DFT code's difference from it on single points in r²SCAN. The HSE06 value comes from the same code and supercells as its levels, with no dispersion forces. The rev-vdW-DF2 value comes from single points in VASP on r²SCAN's structures and spins, at each charge within 0.5 eV of the lowest in r²SCAN. HSE06's and rev-vdW-DF2's formation energies haven't been checked against measurements. The shift of VASP's values is 0.34 eV upwards. The 4f electrons of Er are held in the core, in the metal too, which may move all these values alike by some tenths of an eV.", "r²SCAN": {"program": "VASP, shifted towards our DFT code", "charge": 1, "energy_eV": -1.35}, "HSE06": {"program": "our DFT code", "charge": 1, "energy_eV": -1.43, "by_charge_with_fermi_level_at_valence_band_top_eV": {"+1": -3.51, "0": 0.06}}, "rev-vdW-DF2": {"program": "VASP, shifted towards our DFT code", "charge": 1, "energy_eV": -0.99}, "agreement": {"on_the_sign": "they agree", "spread_eV": 0.44, "spread_as_percent_of_the_mean_size": 35}}, "explaining_quantities": {"about": "These are for the first supercell, and the charges that came out stable, except those whose energy is only an estimate. Each functional relaxes from the last one's structure, and stops once it's predicted to gain under 8 meV more (16 in r²SCAN, after its first step), so distances may be a few hundredths of an Å off its own minimum, or still the last one's. One k-point can split bonds that should be equal, by as much as 6% for a soft centre in a narrow gap, and so a splitting of that size doesn't show a real distortion. A guest's move off its site may be false too. Orbitals are Kohn–Sham ones at the supercell's one k-point, which misses the band edges, and count from that functional's own valence-band top with no correction for the cell's charge, so they aren't transition levels. The nearest atoms needn't all be bonded.", "host_band_edges_on_r²SCAN's_structure_with_the_mean_potentials_aligned": {"r²SCAN": {"valence_band_top_eV": 0.0, "conduction_band_bottom_eV": 2.83}, "HSE06": {"valence_band_top_eV": -0.73, "conduction_band_bottom_eV": 3.23}}, "host_static_permittivity_in_r²SCAN_principal_values": [23.8, 46.5, 46.5], "r²SCAN": {"moments_and_shares": "within VASP's atomic spheres", "nearest_atoms_of_the_replaced_atom_Å": {"O": [2.79, 2.79, 2.8, 2.84, 2.84, 2.84, 2.84, 2.84, 2.85, 2.91, 2.91, 2.91]}, "by_charge": {"+1": {"no_atom_moved_in_this_functional": true, "nearest_atoms_Å": {"O": [2.22, 2.25, 2.33, 2.35, 2.55, 2.73, 2.85, 3.07], "Ti": [3.2, 3.24, 3.27, 3.27]}, "guest_off_its_site_Å": 0.59, "largest_move_of_a_host_atom_Å": 0.23, "the_cell's_moment_μB": 0, "highest_filled_orbital": {"eV": -0.12, "percent_on_the_guest": 0}, "lowest_empty_orbital": {"eV": 2.84, "percent_on_the_guest": 0}}, "0": {"is_settled": false, "nearest_atoms_Å": {"O": [2.25, 2.25, 2.31, 2.31, 2.67, 2.8, 2.81, 2.97], "Ti": [3.22, 3.23, 3.24, 3.29]}, "guest_off_its_site_Å": 0.58, "largest_move_of_a_host_atom_Å": 0.19, "percent_of_the_trapped_carrier_on_the_guest": 0}}}, "HSE06": {"moments_and_shares": "Hirshfeld's and Voronoi's, in our DFT code", "nearest_atoms_of_the_replaced_atom_Å": {"O": [2.77, 2.77, 2.77, 2.84, 2.84, 2.84, 2.84, 2.84, 2.85, 2.93, 2.93, 2.94]}, "by_charge": {"+1": {"nearest_atoms_Å": {"O": [2.24, 2.27, 2.39, 2.4, 2.56, 2.73, 2.81, 3.05, 3.22, 3.26], "Ti": [3.26, 3.27]}, "guest_off_its_site_Å": 0.52, "largest_move_of_a_host_atom_Å": 0.21, "the_cell's_moment_μB": 0, "highest_filled_orbital": {"eV": -0.14, "percent_on_the_guest": 0}, "lowest_empty_orbital": {"eV": 4.27, "percent_on_the_guest": 0}}, "0": {"nearest_atoms_Å": {"O": [2.27, 2.27, 2.33, 2.33, 2.63, 2.78, 2.84, 2.98], "Ti": [3.22, 3.26, 3.27, 3.29]}, "guest_off_its_site_Å": 0.56, "largest_move_of_a_host_atom_Å": 0.19, "the_cell's_moment_μB": 1, "moment_on_the_guest_μB": 0.0, "highest_filled_orbital": {"eV": 2.61, "percent_on_the_guest": 0}, "lowest_empty_orbital": {"eV": 4.31, "percent_on_the_guest": 0}}}}, "DD-RSH-CAM": {"moments_and_shares": "Hirshfeld's and Voronoi's, in our DFT code", "nearest_atoms_of_the_replaced_atom_Å": {"O": [2.77, 2.77, 2.77, 2.84, 2.84, 2.84, 2.84, 2.84, 2.85, 2.94, 2.94, 2.94]}, "by_charge": {"+1": {"nearest_atoms_Å": {"O": [2.26, 2.28, 2.41, 2.41, 2.58, 2.74, 2.8, 3.04, 3.22, 3.26], "Ti": [3.26, 3.27]}, "guest_off_its_site_Å": 0.51, "largest_move_of_a_host_atom_Å": 0.19, "the_cell's_moment_μB": 0, "highest_filled_orbital": {"eV": -0.14, "percent_on_the_guest": 0}, "lowest_empty_orbital": {"eV": 5.31, "percent_on_the_guest": 0}}, "0": {"nearest_atoms_Å": {"O": [2.26, 2.28, 2.33, 2.33, 2.63, 2.78, 2.85, 2.97], "Ti": [3.22, 3.26, 3.27, 3.29]}, "guest_off_its_site_Å": 0.56, "largest_move_of_a_host_atom_Å": 0.2, "the_cell's_moment_μB": 1, "moment_on_the_guest_μB": 0.0, "highest_filled_orbital": {"eV": 2.04, "percent_on_the_guest": 0}, "lowest_empty_orbital": {"eV": 5.35, "percent_on_the_guest": 0}}}}}, "structure": {"host": {"relaxed_in": "r²SCAN", "relaxed_by": "our DFT code", "cell": {"a": 5.68, "c": 6.994}, "sites": [["Ba", "3a", 0, 0, 0], ["Ti", "3a", 0, 0, 0.4865], ["O", "9b", 0.1634, 0.8366, 0.3496]], "starting_structure": "a measured one from the Crystallography Open Database"}, "defect_in_r²SCAN": {"supercell_vectors_Å": [[-5.68, 6.558, -4.663], [2.84, 8.198, 4.663], [5.68, 6.558, -4.663]], "the_16_nearest_atoms_from_the_guest_by_charge_Å": {"+1": [["O", 0.3, -1.33, -1.75], ["O", -1.04, 0.99, -1.73], ["O", -0.99, -2.05, 0.48], ["O", -2.29, 0.22, 0.5], ["O", 1.67, 1.02, -1.64], ["O", 1.73, -2.05, 0.47], ["O", -0.98, 2.63, 0.47], ["O", -1.02, -0.56, 2.84], ["Ti", 0.33, 0.22, -3.18], ["Ti", 0.34, -3.12, -0.78], ["Ti", -2.51, -1.41, 1.54], ["Ti", -2.54, 1.89, -0.81], ["O", 3.23, 0.26, 0.52], ["O", 1.8, 2.74, 0.51], ["O", 1.78, -0.56, 2.83], ["O", 0.37, 1.87, 2.83]], "0, not settled": [["O", 0.37, -1.33, -1.77], ["O", -0.97, 0.99, -1.77], ["O", -2.25, 0.23, 0.43], ["O", -0.94, -2.06, 0.43], ["O", 1.75, 1.02, -1.73], ["O", -0.92, 2.6, 0.44], ["O", 1.79, -2.11, 0.45], ["O", -0.96, -0.55, 2.76], ["Ti", -2.49, 1.86, -0.84], ["Ti", 0.38, 0.21, -3.2], ["Ti", 0.37, -3.12, -0.81], ["Ti", -2.5, -1.47, 1.56], ["O", 3.26, 0.22, 0.46], ["O", 1.83, 2.72, 0.48], ["O", 1.82, -0.57, 2.78], ["O", 0.42, 1.86, 2.78]]}}}, "notes": {"on all the methods": ["Charges from +1 to −1 were calculated, in a supercell of 60 atoms whose images lie 9.8 Å apart. There, at one mean-value k-point, away from Γ, VASP relaxed 18 defect structures with PBEsol, and then, with r²SCAN, the best at each charge that the defect held. A relaxation stops, often at its first step in the second functional, once it is predicted to gain under 4 meV more in the first or 8 meV in the second (16 after its first step), and that gain is counted. One that runs out of steps may have up to 50 meV left. The size correction (after Kumagai and Oba) uses a static permittivity of 24 to 47 by axis. Of the structures in PBEsol, 4 began from random distortions, at a charge of +1. Where PBEsol left other forms near the best there, the lowest few were relaxed in r²SCAN too. That stage found no clearly lower state that is counted. Since the first supercell's size can decide between close structures, one more of them, at a charge of +1, was relaxed in r²SCAN in a larger one too. No clearly lower state came of that.", "The 4f electrons of Er are held in the core, so any band edge, level or trapping that they would bring is left out. At a charge of −1 the extra electrons spread widely from each of the search's usual starting structures that settled in PBEsol, whose conduction band lies too low. So four distorted starting structures were relaxed again at a k-point where that band lies 0.08 eV higher. None gave a settled structure with those electrons localised in the gap. A DX centre isn't ruled out.", "Only the nearest neighbours are listed, so longer bonds may be left out.", "Every value leaves out spin–orbit coupling, which in r²SCAN hardly changes the host's gap.", "The host was relaxed with its symmetry kept. On a coarser k-mesh that both codes took, VASP's gap with the supercell's PAW files differs from our DFT code's in HSE06 by −0.079 eV (−2.0%), and in DD-RSH-CAM by −0.089 eV (−1.8%). The conduction-band bottom is set by our DFT code's gap, so depths below it from VASP's cells would change by as much against VASP's own.", "DD-RSH-CAM's share of exact exchange comes from the electronic permittivity in r²SCAN, and wasn't made self-consistent. Fitted to the screening in the random-phase approximation on r²SCAN's bands, its inverse range is 1.46 Å⁻¹.", "The search can still miss a lower structure. In 91 settled defects of a random sample, twelve further random starting structures at each charge that they held lowered the least energy at some Fermi level by over 0.1 eV in 11, in r²SCAN's first supercell. The median of those falls was 0.4 eV (17% of the gap), and the largest 1.9 eV. Counting unstable charges too, 27 of 424 states fell by over 0.1 eV. This record's values include no such further random structures.", "To scale any error here, 0.1 eV is 2.5% of this crystal's gap in HSE06. The tests and other runs of ours that the methods' notes cite mostly used earlier builds of the programs."], "on r²SCAN": ["Aligned by the mean electrostatic potential, HSE06's valence-band top lies 0.73 eV below r²SCAN's, and its conduction-band bottom 0.41 eV above r²SCAN's, whose gap is 2.83 eV with the supercell's settings. Unless it is said below, a deep level stays put while those edges move, so its depth changes by that edge's shift.", "With r²SCAN, VASP also relaxed the states that are stable or nearly so in a larger supercell, of 130 atoms whose images lie 12.7 Å apart, and corrected them likewise. That changed their energies by +0.03 eV at +1 and +0.01 eV at 0 with the electron trapped. The results include those changes, while the structures and the relaxation that follows a capture are the first cell's. Any other charge takes the change of the nearest one that was repeated without a trapped carrier. Counting from the valence-band top, the first cell alone gave (+1/0) at 3.64 eV. Not all of that is settled.", "It isn't known whether the defect can turn negative.", "At a charge of +1, it has 8 O at 2.22 to 3.07 Å, where Ba had 12 O at 2.78 to 2.93 Å (of which 4 O are now 3.28 to 3.41 Å away), and lies 0.6 Å off the site. At a charge of 0 the defect has the localised electron. 49% of its orbital is on one Ti, with 26% in all on three more Ti nearby. The first Ti's 6 bonds to O, of 1.88 to 2.18 Å, change by between −0.05 and +0.17 Å.", "The following capture's numbers are only for information, and aren't settled, since the energy of one of its two charges isn't. At a charge of 0 the defect can capture a hole from the valence-band top, which frees 3.62 eV. The atoms then move, by 1.7 amu^½ Å in mass-weighted distance, and give 0.48 eV to phonons, so the emission peaks at 3.14 eV. Of that relaxation, 0.29 eV is the correction for the cell's size, mostly for the ions' polarisation beyond it. The motion and its forces are only those within the cell. By the forces that set off that motion, the phonons' mean energy is 74 meV, and so the Huang–Rhys factor is 6.4. That makes the band 0.44 eV wide at half its height in the cold, and 0.47 eV at 300 K. The two states' parabolas cross 5.2 eV up, which is the classical barrier to capture without light. Any error in HSE06's gap passes into these energies.", "At a charge of 0 the electron is loosely trapped. In our tests such ones came out up to 1.1 eV deeper than in HSE06, so that charge's energy and levels aren't settled.", "These numbers aren't settled, and are only for information. With the Fermi level at the valence-band top, the formation energy came out at 0.29 eV at a charge of 0. A localised carrier's energy is from an orbital of the distorted cell without it, and moves with its band edge from r²SCAN to HSE06. Counted from the valence-band top, the runs put the level (+1/0) at 3.62 eV.", "In such a compound of Ti, HSE06's gap may be too wide as well as too narrow, and the levels' depths err with it. The edges' error also passes into the formation energies of charged states, and of those with a shallow or localised carrier.", "The formation energies count from the elements at 0 K, and not from a real growth, since a compound that limits that is held out so that predictions can be checked on it. So they don't tell how readily the defect forms, and may be below zero."], "on HSE06": ["Our DFT code then relaxed the perfect cell and two of the defect's structures in HSE06, on the same lattice. The perfect cell's atoms moved by up to 0.04 Å, which gained 0.23 eV, and the defect's structures were given the same moves beforehand. The valence-band top and the gap of 4.16 eV are HSE06's by our DFT code for the crystal's own cell, whose atoms were relaxed likewise, but on a k-mesh and with its symmetry kept. That widened the gap by 0.20 eV.", "At each structure's end our DFT code searched for a lower electronic state, with the net spin free. The atoms were held in that search, so it can miss a state that is lower only once they have moved. For the states that count it found none more than 0.03 eV lower.", "With r²SCAN, VASP also relaxed the states that are stable or nearly so in a larger supercell, of 130 atoms whose images lie 12.7 Å apart, and corrected them likewise. That changed their energies by +0.03 eV at +1 and +0.01 eV at 0. HSE06 wasn't run in that cell, and its energies at those charges are given the same changes. Any other charge takes the change of the nearest one that was repeated without a trapped carrier. Where its own electron is spread and not trapped, that state takes the change of the one without it.", "No negative state was found to be stable in the gap (but no starting structure put a second electron into the first one's distortion).", "Counting from the valence-band top, the study from r²SCAN's energies, in HSE06's gap of 3.96 eV on r²SCAN's structure, has (+1/0) at 3.62 eV. That study's energy at a charge of 0 isn't plain r²SCAN's, whose self-interaction tends to spread a carrier. The trapped electron's energy is taken from its orbital, as calculated in the same structure without that carrier. Not all of that study's levels are settled.", "At a charge of +1, it has 8 O at 2.24 to 3.05 Å, where Ba had 12 O at 2.75 to 2.95 Å (of which 4 O are now 3.22 to 3.37 Å away), and lies 0.5 Å off the site. At a charge of 0, with one unpaired electron and 76% of the atoms' spin on one Ti, it has 8 O at 2.27 to 2.98 Å, where Ba had 12 O at 2.75 to 2.95 Å (of which 4 O are now 3.31 to 3.39 Å away), and lies 0.6 Å off the site.", "The defect's own relaxation in HSE06 gained 0.05 eV at +1 and 0.18 eV at 0. With self-interaction taken out, the study in r²SCAN traps an electron 0.34 eV from the conduction-band bottom, at a charge of 0. Methods can differ by half an eV or more on such a carrier, even on one structure.", "Of that relaxation, 0.27 eV is the correction for the cell's size, mostly for the ions' polarisation beyond it. The motion and its forces are only those within the cell. By the forces that set off that motion, the phonons' mean energy is 78 meV, and so the Huang–Rhys factor is 13. That makes the band 0.65 eV wide at half its height in the cold, and 0.69 eV at 300 K. The two states' parabolas cross 1.7 eV up, which is the classical barrier to capture without light. Any error in HSE06's gap passes into these energies. Stiff modes rule the phonons' mean energy, so the Huang–Rhys factor is a lower bound. This isn't the light of a transition within Er's own d or f shells, which wasn't calculated. This hybrid's light, as it's calculated here, wasn't checked against measurement.", "In such a compound of Ti, HSE06's gap may be too wide as well as too narrow, and the levels' depths err with it."], "on DD-RSH-CAM": ["Our DFT code then relaxed the perfect cell and two of the defect's structures in DD-RSH-CAM, on the same lattice. The perfect cell's atoms moved by up to 0.04 Å, which gained 0.33 eV, and the defect's structures were given the same moves beforehand. The valence-band top and the gap of 5.19 eV are DD-RSH-CAM's by our DFT code for the crystal's own cell, whose atoms were relaxed likewise, but on a k-mesh and with its symmetry kept. That widened the gap by 0.26 eV. DD-RSH-CAM's share of exact exchange falls from 100% at short range to 19% at long range, which is the inverse of the crystal's electronic permittivity, and is half way between at 0.3 Å. Where a band edge is made of d levels whose shell isn't full, DD-RSH-CAM's gap can be far too wide: by 1 to 3 eV in the monoxides from MnO to NiO (Liu et al., 2020, J. Phys.: Condens. Matter 32, 015502). In our tests it is 0.7 eV too wide in TiO₂, whose shell is empty, and in LiCoO₂, whose cobalt has no moment, it is 6.5 eV where HSE06 gives 4.2.", "At each structure's end our DFT code searched for a lower electronic state, with the net spin free. The atoms were held in that search, so it can miss a state that is lower only once they have moved. For the states that count it found none more than 0.03 eV lower.", "With r²SCAN, VASP also relaxed the states that are stable or nearly so in a larger supercell, of 130 atoms whose images lie 12.7 Å apart, and corrected them likewise. That changed their energies by +0.03 eV at +1 and +0.01 eV at 0. DD-RSH-CAM wasn't run in that cell, and its energies at those charges are given the same changes. Any other charge takes the change of the nearest one that was repeated without a trapped carrier. Where its own electron is spread and not trapped, that state takes the change of the one without it.", "As the Fermi level rises through the gap, the defect's charge goes from +1 to 0. (+1/0) lies 3.90 eV above the valence-band top and 1.29 eV below the conduction-band bottom. No negative state was found to be stable in the gap (but no starting structure put a second electron into the first one's distortion).", "Counting from the valence-band top, the study from r²SCAN's energies, in HSE06's gap of 4.0 eV, has (+1/0) at 3.62 eV. That puts (+1/0) 0.34 eV below HSE06's conduction-band bottom. That study's energy at a charge of 0 isn't plain r²SCAN's, whose self-interaction tends to spread a carrier. The trapped electron's energy is taken from its orbital, as calculated in the same structure without that carrier. Not all of that study's levels are settled.", "At a charge of +1, it has 8 O at 2.26 to 3.04 Å, where Ba had 12 O at 2.75 to 2.96 Å (of which 4 O are now 3.22 to 3.36 Å away), and lies 0.5 Å off the site. At a charge of 0, with one unpaired electron and 83% of the atoms' spin on one Ti, it has 8 O at 2.26 to 2.97 Å, where Ba had 12 O at 2.75 to 2.96 Å (of which 4 O are now 3.30 to 3.39 Å away), and lies 0.6 Å off the site.", "The defect's own relaxation in DD-RSH-CAM gained 0.07 eV at +1 and 0.34 eV at 0. With self-interaction taken out, the study in r²SCAN traps an electron 0.34 eV from the conduction-band bottom, at a charge of 0. Methods can differ by half an eV or more on such a carrier, even on one structure.", "At a charge of 0 the defect can capture a hole from the valence-band top, which frees 3.90 eV. Of that relaxation, 0.28 eV is the correction for the cell's size, mostly for the ions' polarisation beyond it. The motion and its forces are only those within the cell. By the forces that set off that motion, the phonons' mean energy is 79 meV, and so the Huang–Rhys factor is 15. That makes the band 0.72 eV wide at half its height in the cold, and 0.76 eV at 300 K. The two states' parabolas cross 1.5 eV up, which is the classical barrier to capture without light. Any error in DD-RSH-CAM's gap passes into these energies. Stiff modes rule the phonons' mean energy, so the Huang–Rhys factor is a lower bound. This isn't the light of a transition within Er's own d or f shells, which wasn't calculated. This hybrid's light, as it's calculated here, wasn't checked against measurement."]}, "run_times": ["HSE06 single point, with a search for lower states, in our DFT code, 2 runs (60 atoms): 133 to 247 s each on 8 vCPUs (AMD EPYC, Intel Xeon).", "HSE06 relaxation, with a search for lower states, in our DFT code, 3 runs (60 atoms): 240 to 3,107 s each on 8 vCPUs (AMD EPYC, Intel Xeon).", "HSE06 band edges of the host in our DFT code (5 atoms): 7 s on 16 vCPUs (AMD EPYC).", "HSE06 relaxation of the host's own cell in our DFT code (5 atoms): 13 s on 8 vCPUs (AMD EPYC).", "HSE06 band edges of the host in our DFT code (5 atoms): 16 s on 8 vCPUs (Intel Xeon).", "DD-RSH-CAM single point, with a search for lower states, in our DFT code, 2 runs (60 atoms): 178 to 341 s each on 8 vCPUs (AMD EPYC, Intel Xeon).", "DD-RSH-CAM relaxation, with a search for lower states, in our DFT code, 3 runs (60 atoms): 403 to 6,101 s each on 8 vCPUs (AMD EPYC, Intel Xeon).", "DD-RSH-CAM band edges of the host in our DFT code (5 atoms): 13 s on 16 vCPUs (AMD EPYC).", "DD-RSH-CAM relaxation of the host's own cell in our DFT code (5 atoms): 23 s on 8 vCPUs (AMD EPYC).", "DD-RSH-CAM band edges of the host in our DFT code (5 atoms): 83 s on 8 vCPUs (Intel Xeon).", "HSE06 single point of a reference in our DFT code, 2 runs (1 to 2 atoms): 19 to 30 s each on 8 vCPUs (AMD EPYC).", "r²SCAN single point, with a search for lower states, in our DFT code, 3 runs (60 atoms): 25 to 106 s each on 8 vCPUs (AMD EPYC, Intel Xeon).", "r²SCAN single point of a reference in our DFT code, 2 runs (1 to 2 atoms): 2 to 5 s each on 8 vCPUs (AMD EPYC)."]}